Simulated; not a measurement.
{"formula": "ZnPuF5", "space_group": "C2/c", "property": "effective masses", "method": {"name": "r²SCAN without spin–orbit coupling or phonons, as the bare bands' conductivity masses, averaged over each edge's carriers at 300 K", "program": "The DFT code and BoltzTraP2 26.3.1"}, "notes": ["A carrier's mass is the harmonic mean over directions.", "The distance to the next band is the least at one k-point, among the states within 0.1 eV of the edge.", "The moments are held in their order, which a real crystal may have lost at 300 K. Another order, even of nearly the same energy, can halve or double a heavy mass.", "Values are capped at 50 mₑ. A heavier mass is only rough, and the interpolation's noise can make it far too light.", "In reality an actinide's 5f bands are much changed by spin–orbit coupling and by correlation, which are left out, so the figures for any edge that is made of them are only a rough guide.", "Coordinates of k are in the reciprocal axes of the conventional cell.", "The remaining notes are on the crystal's structure and ground state.", "A partly filled 5f shell has several states in r²SCAN, and a calculation can end in one that is up to 0.1 eV per atom above the lowest, with another gap and another ranking of the magnetic orders.", "r²SCAN puts the filled 5f levels of plutonium too high and the empty ones too low, so the real gap may be much wider than r²SCAN's, as it was by 1.5 to 2 eV in our tests of three dioxides.", "With spin–orbit coupling a gap in r²SCAN is usually too narrow, so it needn't be nearer the real one than the gap without.", "r²SCAN can choose the wrong magnetic order, or give one to a crystal that really has none."], "caution": "Some of these results are doubtful; see the notes after them.", "values": {"electron_mass_mₑ": "over 50", "electron_masses_by_direction_mₑ": {"along c": "over 50", "along b": "over 50", "normal to the bc plane": "over 50"}, "electron_density_of_states_mass_mₑ": 37, "effective_density_of_conduction_states_at_300_K_per_cm3": 5.6e+21, "conduction_bottom_at": "zone-boundary point k = (0.5, 0.5, 0)", "distance_to_the_next_conduction_band_of_its_spin_eV": 0.32, "hole_mass_mₑ": "over 50", "hole_masses_by_direction_mₑ": {"along b": "over 50", "along a": "over 50", "normal to the ab plane": "over 50"}, "hole_density_of_states_mass_mₑ": 48, "effective_density_of_valence_states_at_300_K_per_cm3": 8.3e+21, "valence_top_at": "Γ", "distance_to_the_next_valence_band_of_its_spin_eV": 0.08}, "structure": {"cell": {"a": 9.256, "b": 6.695, "c": 7.877, "beta": 115.45}, "sites": [["Zn", "4a", 0, 0, 0], ["Pu", "4e", 0, 0.4485, 0.25], ["F", "4e", 0, 0.09, 0.25], ["F", "8f", 0.0154, 0.3061, 0.9735], ["F", "8f", 0.2333, 0.0283, 0.6229]], "relaxed_in": "r²SCAN", "starting_structure": "a calculated one from the Alexandria database"}, "ground_state": {"method": "r²SCAN", "program": "dft", "energy_above_hull_meV_per_atom": 97, "magnetic_order": "antiferromagnetic", "kind_of_order_is_decided_in_this_method": false}, "notes_on_the_results": {"notes": ["Electrons, whose edge lies at the zone-boundary point k = (0.5, 0.5, 0): 78 mₑ along c, 700 along b and 25000 normal to the bc plane, with a harmonic mean of 210. Their density-of-states mass, with all bands and valleys, is 36.6 mₑ. At the edge's own wavevector, the next band of its spin lies 0.34 eV higher. Among the states within 0.1 eV of the edge, that vertical distance falls to about 0.32 eV.", "The valence band comes within 0.02 eV of its top at the zone-boundary point k = (0.5, 0.5, 0) too.", "Holes, whose edge lies at Γ: 4700 mₑ along b, 23000 along a and over 100000 normal to the ab plane, with a harmonic mean of 11000. Their band comes within 0.02 eV of that edge at the zone-boundary point k = (0.5, 0.5, 0), where the gap counts as direct. Their density-of-states mass, with all bands and valleys, is 47.9 mₑ. At the edge's own wavevector, the next band of its spin lies 0.09 eV lower. Among the states within 0.1 eV of the edge, that vertical distance falls to about 0.08 eV.", "The gap of these bands, 1.22 eV, is well under HSE06's, 3.89, so their edges may be other states than the real ones, or have other shapes.", "The remaining notes are on the crystal's structure and ground state.", "The ground state's moments on plutonium are the spins alone, without the orbital moments that spin–orbit coupling brings. The real moments on plutonium, and their order, may be quite different, or they may vanish.", "The magnetic order is undecided, since the lowest states are too close to rank with confidence.", "The gap depends on the order: in r²SCAN and on the same k-points, another state, with a net moment of 5.0 μB per formula unit, has a gap that is 0.10 eV narrower."], "on_the_method": {"known_error": "We have no test on magnets or on bands as narrow as its electrons' and holes', whose masses depend strongly on the functional, and whose real carriers often hop as small polarons."}}, "run_times": {"this_property": ["r²SCAN single point with band energies, 4 runs (14 atoms, 196 k-points, spin-polarised): from 81 s (bands at 40 k-points) to 2.7 min (bands at 320 k-points) on 16 vCPUs (Intel Xeon), summing to 7.6 min.", "BoltzTraP2, band interpolation and Boltzmann transport (14 atoms, 12 bands, 72 irreducible k-points): 5 s on 4 vCPUs (AMD EPYC).", "Together these used 2.0 vCPU-hours."]}}